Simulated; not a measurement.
{"formula": "BaMgGa", "space_group": "P-62m", "property": "magnetic ground state among collinear orders", "method": {"name": "r²SCAN", "program": "dft", "known_error": "On metals with no moment on V to Ni or in an f shell in our tests, it told rightly whether a magnet has a net moment or is an antiferromagnet in 4 of 7, gave moments to 7 of 18 that have no magnetic order, and made weak magnets' moments several times too large. Its competing phases and elements may have used any of our builds. Put on one zero, their energies agreed within 0.13 meV per atom in nine of ten, but about one magnetic run in fifty ended in another state."}, "notes": ["The moments are spins alone, and a site's is that within a sphere whose radius is about 0.4 of its atom's shortest bond.", "A label such as Ga2 counts that element's sites, in the structure's order."], "caution": "Some of these results are doubtful; see the notes after them.", "values": {"magnetic_order": "antiferromagnetic", "kind_of_order_is_decided_in_this_method": true, "net_moment_μB_per_formula_unit": 0.0, "site_moments_μB": {"Ga2": [0.32, -0.32]}, "list_of_orders": [{"order": "the ground state's order (spins opposed in none of the Ga2–Ga2 pairs at 4.67 Å and all at 4.84 Å)", "energy_meV_per_magnetic_atom": -57}, {"order": "spins opposed in 1/3 of the Ga2–Ga2 pairs at 4.67 Å and all at 4.84 Å", "energy_meV_per_magnetic_atom": -38}, {"order": "spins opposed in all of the Ga2–Ga2 pairs at 4.67 Å and none at 4.84 Å", "energy_meV_per_magnetic_atom": -32}, {"order": "spins opposed in 2/3 of the Ga2–Ga2 pairs at 4.67 Å and all at 4.84 Å", "energy_meV_per_magnetic_atom": -19.3}, {"order": "parallel spins", "energy_meV_per_magnetic_atom": 0}]}, "structure": {"cell": {"a": 8.119, "c": 4.797}, "sites": [["Ba", "3f", 0.4235, 0, 0], ["Mg", "3g", 0.7716, 0, 0.5], ["Ga", "1a", 0, 0, 0], ["Ga", "2d", "1/3", "2/3", 0.5]], "relaxed_in": "r²SCAN", "starting_structure": "a calculated one from the Alexandria database"}, "ground_state": {"method": "r²SCAN", "program": "dft", "energy_above_hull_meV_per_atom": 74}, "notes_on_the_results": {"notes": ["By their coarse meshes of k-points, the list's energies can be several meV off.", "The crystal lies 74 meV per atom above another structure of this formula, one from OQMD in space group P4/nmm.", "Spins are parallel out to 4.69 Å, and opposed in all of the Ga2–Ga2 pairs at 4.80 Å and in all at 6.71 Å. The spins form alternating (001) layers, 4.8 Å apart. DFT often gives a metal weak moments that the real one lacks, so this one's may not be real.", "This is the lowest state found from nine collinear starts. The list's distances and energies, per magnetic atom, are from rougher runs with fewer k-points, on the structure relaxed from parallel spins. With the two compared states relaxed and with the full k-points, this state lies 61 meV per magnetic atom below parallel spins. The list leaves out further states, from −18.4 up. The atoms that count as magnetic here are 2/3 of the Ga."]}}